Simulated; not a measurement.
{"compound": "Re(C10H8N)(CO)3", "formula": "C13H8NO3Re", "g_per_mol": 412.4, "ligands_with_charges_guessed_from_their_bond_lengths": {"C10H8N": "C1=C[N-]C(=C2C=CC=C2)C=C1, bound by 5 C", "CO": "[C-]#[O+], bound by 1 C"}, "crystal": "The start is a measured structure (at 293 K, Cautivo et al., 2011, doi:10.1021/om200310r; COD 4064749). As it's used here, it's in P2_1/c and is made of molecules, with 4 C13H8NO3Re in a primitive cell.", "method": "Plane-wave PAW DFT in VASP 6.6.1, at 520 eV, without spin–orbit coupling. rev-vdW-DF2 relaxed the crystal, with its cell and in its starting symmetry unless a mode at Γ proved clearly unstable, and the free molecule. r²SCAN-D4, r²SCAN+rVV10 and, in all but the dearest crystals, PBE0-D4 are single points on those structures. The compound is taken to stay this crystal and to evaporate whole: melting, other crystal forms, the loss of a ligand and decomposition weren't calculated, so a value doesn't show that it can be sublimed. Each molecule is in a cube that keeps it over 9 Å from its images, with a dipole correction. The crystal's k-mesh is 2×2×2 for its energies, in a primitive cell of 8.3×11.1×13.4 Å, and repeats over at least 10.5 Å for its relaxation. PBE0's exact exchange is cut off at 7 Å in both phases. No larger or smaller molecule was tried in the vapour. Every method shares rev-vdW-DF2's harmonic vibrations. The crystal has no thermal expansion or disorder, which overstates the entropy of sublimation and the pressure. The gas is ideal, with one conformer and any mirror image. Above its melting point the real pressure is the liquid's, which is lower. The vibrations come from finite differences, of 0.007 Å in the gas and 0.007 Å in the crystal, in a cell of 208 atoms at one k-point, with Phonopy and no dipole–dipole correction. Imaginary modes count as real, and none as under 8 cm⁻¹. By our own approximation, each group that can turn has a weak further spring, so that its entropy tends to a free rotor's and doesn't grow without limit.", "known_errors": ["In a check against measurements, rev-vdW-DF2 met our marks for enthalpies and temperatures, but missed our mark for changes between like compounds. They're mostly halides, carbonyls, cyclopentadienyls and β-diketonates, with no amide or alkoxide. Some vibrations, single points and gases' shapes were redone after its first scores.", "On 69 measured crystals the enthalpy's mean error was 13% in rev-vdW-DF2, 13% in r²SCAN-D4, 19% in r²SCAN+rVV10 and 11% in PBE0-D4, with biases of +8%, +3%, +17% and +3%. Part of that is the measurements', as two of one compound differ by 13% on average, in the 39 that have several. In rev-vdW-DF2 the change between 92 like pairs was off by 14 kJ/mol (81% of its mean size), with the right sign in 40 of the 53 changes of 10 kJ/mol or more.", "On 29, the kelvins at which a measured pressure is reached were off by 8%, 12%, 8% and 12%, in that order of methods, and the pressures by a mean 1.0, 1.6, 1.0 and 1.7 powers of ten. For the 16 metal-organics, hypothetical packings included, log10 of the calculated pressure over the measured one averaged +1.2, +1.9, +0.1 and +2.4, and 9 M(acac)3's entropies of sublimation were 12 to 20% too high, which r²SCAN+rVV10's high enthalpies offset.", "Hypothetical packings were off by 24% in 25 enthalpies and 15% in 6 temperatures, in rev-vdW-DF2. The worst temperature, ZrBr4's, was off by -44%.", "A second DFT program, our DFT code, repeated 44 early crystals' static energies on the same structures. It differed by a mean 1.5% in r²SCAN+rVV10, but was always lower in rev-vdW-DF2: by 4 to 7% for compounds with carbon, and by up to 18% for halides.", "In small crystals, 680 eV (six tested) or finer grids (five) moved the static energies by 0.6% at most. Another 3 Å on the least vacuum and the mesh's least repeat (eleven) moved them by up to 0.3%, or 2% in SbI3. A larger cell for the vibrations moved six crystals' entropies by up to 1.6%, and their lowest optical modes by up to 7%, but in 39 whose first cell had forces of over 0.04 eV/Å it moved the entropy by up to 6%, and in 17 of those a low mode by 10 to 58%. ", "For a random 30 early molecules of over 35 atoms, a longer search of the gas's shapes, from another seed, gained at most 0.6 kJ/mol (0.3% of the static energy). "], "spin": {"net_unpaired_electrons": "0", "about": "No other spin of the crystal's own molecule was calculated."}, "sublimation": [{"change": "Re(C10H8N)(CO)3, crystal → Re(C10H8N)(CO)3, gas", "static_energy_kJ_per_mol": {"rev-vdW-DF2": 121.5, "r²SCAN-D4": 118.0, "r²SCAN+rVV10": 132.0, "PBE0-D4": 117.8, "range": "14.2 kJ/mol, 12% of their mean size"}, "enthalpy_at_298_K_kJ_per_mol": {"rev-vdW-DF2": 115.8, "r²SCAN-D4": 112.3, "r²SCAN+rVV10": 126.3, "PBE0-D4": 112.0, "range": "14.3 kJ/mol, 12% of their mean size"}, "entropy_at_298_K_and_1_bar_J_per_mol_K": 247, "zero_point_change_kJ_per_mol": -4.3}], "vapour_pressure_over_the_crystal": {"°C": [25, 50, 100, 150], "log10_Pa": {"r²SCAN-D4": [-1.8, -0.3, 2.1, 4.0], "r²SCAN+rVV10": [-4.2, -2.5, 0.2, 2.2], "PBE0-D4": [-0.2, 2.2, 4.0]}, "K_at_which_it_is_133_Pa_(1_Torr)": {"rev-vdW-DF2": 384, "r²SCAN-D4": 373, "r²SCAN+rVV10": 420, "PBE0-D4": 372, "range": "48 K, 12% of their mean size"}}, "parts_of_the_first_static_energy_kJ_per_mol": {"parting_the_rigid_molecules_in_rev-vdW-DF2": 126.1, "their_relaxing_in_the_gas_in_rev-vdW-DF2": -4.6, "the_D4_term_of_r²SCAN-D4": 65.3, "the_D4_term_of_PBE0-D4": 114.2}, "in_rev-vdW-DF2": {"mean_bonds_Å": {"measured": {"Re–C": 2.159}, "relaxed_crystal": {"Re–C": 2.173}, "gas": {"Re–C": 2.171}}, "crystal": {"density_g_per_cm3": 2.336, "short_contacts_between_molecules_Å": {"N···H": 2.54, "O···H": 2.42, "C···H": 2.73, "Re···C": 4.29}, "lowest_optical_modes_at_Γ_cm-1": "25 25 25 33 34 36 37 39 41 49 52 56", "space_group": "P2_1/c", "hall_symbol": "-P 2ybc", "cell_Å_and_degrees": [11.074, 8.283, 14.534, 90.0, 118.39, 90.0], "fractional_sites": "Re 0.6597 0.6476 0.8660; O 0.3843 0.5450 0.8523; O 0.5304 0.6846 0.6259; O 0.7319 0.2973 0.8380; N 0.0567 0.7086 0.9299; C 0.4880 0.5804 0.8541; C 0.5785 0.6713 0.7171; C 0.7031 0.4296 0.8485; C 0.1553 0.7232 0.9021; C 0.1606 0.8490 0.8402; C 0.0579 0.9663 0.8062; C 0.9560 0.9550 0.8362; C 0.9589 0.8237 0.8985; C 0.6832 0.8598 0.9779; C 0.7607 0.7246 0.0402; C 0.7424 0.9098 0.9146; C 0.8676 0.6918 0.0145; C 0.8588 0.8074 0.9376; H 0.2347 0.6297 0.9308; H 0.2431 0.8537 0.8196; H 0.0581 0.0669 0.7576; H 0.8762 0.0472 0.8124; H 0.5954 0.9154 0.9799; H 0.7413 0.6606 0.0973; H 0.7082 0.0115 0.8609; H 0.9434 0.5955 0.0466"}, "gas": {"Re(C10H8N)(CO)3": {"search": "The learned potential OrbMol-v2 relaxed 32 shaken starts, with any groups turned, and no other isomer tried. DFT relaxed the shape that it has in the crystal's start, and the potential's lowest. They ended within 0.3 kJ/mol. One ring was then turned halfway to its next atom and it was relaxed again, which gained under 0.3 kJ/mol, if anything.", "ligand_atoms_at_bonding_distance": "Re has 8 C", "dipole_D": 5.28, "symmetry_within_0.3_Å": {"symmetry_number": 1, "is_chiral": true}, "lowest_modes_cm-1": "11 29 38 82 83 90 96 97 152 173 306 310", "structure_Å": "Re 0.381 0.667 -0.414; O 1.451 3.202 -1.809; O -2.557 1.450 -0.937; O 0.365 2.050 2.347; N -0.383 -2.388 2.187; C 1.017 2.266 -1.258; C -1.433 1.203 -0.727; C 0.355 1.562 1.285; C -1.252 -2.936 3.043; C -2.531 -3.360 2.681; C -2.924 -3.205 1.352; C -2.034 -2.634 0.448; C -0.768 -2.232 0.905; C 1.354 -0.847 -1.878; C 2.230 -0.706 -0.746; C 0.126 -1.400 -1.416; C 1.531 -1.171 0.404; C 0.226 -1.626 0.006; H -0.903 -3.043 4.075; H -3.197 -3.801 3.423; H -3.914 -3.523 1.022; H -2.321 -2.494 -0.595; H 1.590 -0.588 -2.907; H 3.247 -0.324 -0.767; H -0.730 -1.633 -2.044; H 1.901 -1.210 1.425"}}}, "doubts": ["Some of these results are doubtful; see the notes after them."], "notes_on_the_results": {"doubts": ["Free Re(C10H8N)(CO)3 has 1 mode under 15 cm⁻¹ in size. Unless it's only a group's turning, such a mode swings too far in the harmonic model, and each may overstate the pressure two to four times."]}, "run_times": ["r²SCAN single point on a molecule, to choose its spin, in VASP (26 atoms): 84 s on 16 vCPUs (AMD EPYC).", "rev-vdW-DF2 relaxation of a crystal and its cell in VASP (104 atoms): 1,832 s on 16 vCPUs (AMD EPYC).", "rev-vdW-DF2 force constants of a crystal by finite differences in VASP, 6 runs (208 atoms): 3,245 to 3,908 s each on 32 vCPUs (AMD EPYC, Intel Xeon).", "phonons and free energies from the force constants, in Phonopy (104 atoms): 4 s on 4 vCPUs (AMD EPYC).", "single points on a crystal, up to r²SCAN+rVV10, in VASP (104 atoms): 1,497 s on 16 vCPUs (AMD EPYC).", "single points on a crystal, up to PBE0, in VASP (104 atoms): 5,764 s on 16 vCPUs (AMD EPYC).", "rev-vdW-DF2 single point on a molecule in its crystal's shape, in VASP (26 atoms): 130 s on 16 vCPUs (AMD EPYC).", "a search of a molecule's shapes, with the learned potential OrbMol-v2 (26 atoms): 107 s on 8 vCPUs (AMD EPYC).", "rev-vdW-DF2 relaxation of a molecule in VASP, 3 runs (26 atoms): 1,572 to 2,565 s each on 16 vCPUs (AMD EPYC).", "rev-vdW-DF2 force constants of a molecule by finite differences in VASP, 3 runs (26 atoms): 1,957 to 3,121 s each on 16 vCPUs (AMD EPYC, Intel Xeon).", "single points on a molecule, up to r²SCAN+rVV10, in VASP (26 atoms): 559 s on 16 vCPUs (AMD EPYC).", "single points on a molecule, up to PBE0, in VASP (26 atoms): 748 s on 16 vCPUs (AMD EPYC)."]}